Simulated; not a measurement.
{"formula": "SrAgAu2Ga2", "space_group": "P-3m1", "property": "orbital make-up of the electronic states", "method": {"name": "r²SCAN, with Löwdin's projections of the states", "program": "our DFT code", "known_error": "In our tests on 61 crystals, our DFT code and VASP agreed within 0.05 eV on a centre and 1 point on a share nine times in ten, but another choice of orbitals often changes a share by 10 to 60% of itself, and typically moves a centre by 0.1 eV, or by 0.3 for an early metal's d and 0.7 for a metal's p."}, "notes": ["Our DFT code projects the states on free atoms' orbitals, made orthogonal by Löwdin's method, and our own script averages over energy, so counts and shares are approximate.", "A shell's centre is the mean energy of the middle 80% of its filled states, over all its element's atoms, and its marks are the means around their 10% and 90% points. Its count includes its share of the bonds, so a formally empty shell has one too.", "Energies are from the Fermi level, and states are counted down to −12 eV, or −17 for Ga 4s and Ga 4p. A shell may have gaps between its marks, so its centre is a mean and needn't be a level. Weight in a distant band can pull a mark far out, and the centre too.", "Densities of states are of both spins, and are converged to about 5%, except beside narrow peaks and in dips. Those at the Fermi level are averaged over about 0.1 eV, so beside a steep edge they take in its tail.", "The rest of the states lies in shells that aren't named, such as most elements' outer s, or in no orbital, as between the atoms. Most metals' empty p shells aren't projected on, so their neighbours' counts and shares take in part of that weight.", "The empty d shell of Sr is projected on for the shares, and not for the counts.", "The d shell of Sr is wide enough to take in part of the neighbours' states, so its weight at the Fermi level can be too high.", "These states are calculated without spin–orbit coupling, which would split Au 5d."], "values": {"filled_shells": {"Ag 4d": {"electrons_per_atom": 9.8, "centre_eV": -4.92, "lower_mark_eV": -6.2, "upper_mark_eV": -3.8}, "Au 5d": {"electrons_per_atom": 9.6, "centre_eV": -5.01, "lower_mark_eV": -6.2, "upper_mark_eV": -3.9}, "Ga 4s": {"electrons_per_atom": 1.5, "centre_eV": -6.34, "lower_mark_eV": -8.9, "upper_mark_eV": -1.5}, "Ga 4p": {"electrons_per_atom": 2.6, "centre_eV": -3.02, "lower_mark_eV": -6.6, "upper_mark_eV": -0.4}}, "states_at_the_fermi_level_per_eV_per_atom": 0.34, "mean_states_per_eV_per_atom_in_ranges_from_the_fermi_level": {"−1.5 to 0 eV": 0.37, "−0.3 to 0 eV": 0.38, "0 to 0.3 eV": 0.31, "0 to 1.5 eV": 0.33}, "shares_at_the_fermi_level_percent": {"Ga 4p": 52, "Sr 4d": 18, "Au 5d": 9, "Ga 4s": 5, "Ag 4d": 3, "the rest": 13}, "states_at_the_fermi_level_per_eV_per_atom_of_its_element": {"Sr 4d": 0.37, "Ag 4d": 0.054, "Au 5d": 0.088, "Ga 4s": 0.056, "Ga 4p": 0.53}}, "structure": {"cell": {"a": 4.471, "c": 7.327}, "sites": [["Sr", "1a", 0, 0, 0], ["Ag", "1b", 0, 0, 0.5], ["Au", "2d", "1/3", "2/3", 0.3031], ["Ga", "2d", "1/3", "2/3", 0.6899]], "relaxed_in": "r²SCAN", "starting_structure": "a calculated one from the Alexandria database"}, "ground_state": {"method": "r²SCAN", "program": "our DFT code", "energy_above_hull_meV_per_atom": 35, "magnetic_order": "none"}, "notes_on_the_results": {"notes": ["Within 1.5 eV of the Fermi level the density of states, per eV and atom and averaged over about 0.1 eV, is highest (0.40) at −0.60 eV. Within 1.5 eV of the Fermi level it is lowest (0.27) at +0.35 eV."]}, "run_times": {"this_property": ["Our DFT code, r²SCAN single point with density of states, 2 runs (6 atoms, 405 k-points, 2,601-point k-mesh for the density of states): 12 to 14 s each on 16 vCPUs (AMD EPYC).", "Of these, the runs added for the analysis of the shells (methods run: r²SCAN) used 3.2 vCPU-minutes.", "Of these, the runs added for the analysis of the Fermi level (methods run: r²SCAN) used 3.7 vCPU-minutes.", "A calculation may also rest on runs that weren't added for it."]}}